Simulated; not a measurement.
{"formula": "GdDyBr6", "space_group": "C2", "property": "band gap", "method": {"name": "HSE06, without phonons or spin–orbit coupling", "program": "our DFT code"}, "notes": ["The least direct gap is taken within one spin.", "Real 4f levels can lie within the gap, and absorb light below it.", "HSE06 with spin–orbit coupling isn't set up here for magnets.", "Coordinates of k are in the reciprocal axes of the conventional cell.", "The remaining notes are on the crystal's structure and ground state.", "Dy is calculated as trivalent, with its 4f electrons held in the core, so their moment and levels are left out. Its PAW file is pslibrary's, regenerated with an added f projector that was set by agreement with VASP.", "r²SCAN+rVV10 can choose the wrong magnetic order, or give one to a crystal that really has none."], "caution": "The crystal's structure or ground state is in some doubt; see the notes after the results.", "values": {"band_gap_eV": 4.65, "gap_type": "indirect", "valence_top_at": "Γ", "conduction_bottom_at": "zone-boundary point k = (0, 1, 0)", "least_direct_gap_eV": 4.73, "least_direct_gap_at": "zone-boundary point k = (0, 1, 0)", "band_gap_with_spin_orbit_eV": null}, "structure": {"cell": {"a": 7.12, "b": 12.299, "c": 6.78, "beta": 110.43}, "sites": [["Gd", "2a", 0, 0, 0], ["Dy", "2a", 0, 0.3328, 0], ["Br", "4c", 0.2306, 0.1682, 0.2548], ["Br", "4c", 0.2409, 0.3394, 0.7522], ["Br", "4c", 0.2461, 0.9913, 0.7514]], "relaxed_in": "r²SCAN+rVV10", "starting_structure": "a calculated one from the Open Quantum Materials Database"}, "ground_state": {"method": "r²SCAN+rVV10", "program": "our DFT code", "energy_above_hull_meV_per_atom": 16, "band_gap_eV": 3.36, "magnetic_order_without_the_4f_moments_of_Dy": "ferromagnetic", "kind_of_order_is_decided_in_this_method": false}, "notes_on_the_results": {"notes": ["Both edges belong to the majority spin.", "The remaining notes are on the crystal's structure and ground state.", "The magnetic order is undecided, since the lowest states are too close to rank with confidence.", "The gap depends on the order: in r²SCAN+rVV10 and on the same k-points, another state, with opposed spins and no net moment, has a gap that is 0.05 eV wider."], "on_the_method": {"known_error": "In our tests on ten ionic halides to which it gave 4 to 6 eV, HSE06 was 1.1 to 2.6 eV narrower than the measured band gap."}}, "run_times": {"this_property": ["Our DFT code, HSE06 single point with band energies (8 atoms, 3×3×3 k-mesh, bands at 5 k-points, spin-polarised): 3.6 min on 16 vCPUs (Intel Xeon)."]}}